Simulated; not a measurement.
{"compound": "Zr(C14H24N)(C7H7)", "formula": "C21H31NZr", "g_per_mol": 388.7, "ligands_with_charges_guessed_from_their_bond_lengths": {"C14H24N": "Cc1c(C(C)(C)C)[n-]c(C(C)(C)C)c1C, bound by 4 C and 1 N", "C7H7": "C1=CC=C[CH-]C=C1, bound by 7 C"}, "crystal": "The start is a measured structure (at 100 K, Kreye et al., 2013, doi:10.1039/c2dt32433d; COD 7022360). As it's used here, it's in P2_12_12_1 and is made of molecules, with 4 C21H31NZr in a primitive cell.", "method": "Plane-wave PAW DFT in VASP 6.6.1, at 520 eV, without spin–orbit coupling. rev-vdW-DF2 relaxed the crystal, with its cell and in its starting symmetry unless a mode at Γ proved clearly unstable, and the free molecule. r²SCAN-D4, r²SCAN+rVV10 and, in all but the dearest crystals, PBE0-D4 are single points on those structures. The compound is taken to stay this crystal and to evaporate whole: melting, other crystal forms, the loss of a ligand and decomposition weren't calculated, so a value doesn't show that it can be sublimed. Each molecule is in a cube that keeps it over 9 Å from its images, with a dipole correction. The crystal's k-mesh is 2×2×1 for its energies, in a primitive cell of 9.5×13.8×14.3 Å, and repeats over at least 10.5 Å for its relaxation. PBE0's exact exchange is cut off at 7 Å in both phases. No larger or smaller molecule was tried in the vapour. Its vibrations weren't calculated, so it has no vapour pressure, and the crystal's stability is untested.", "known_errors": ["In a check against measurements, rev-vdW-DF2 met our marks for enthalpies and temperatures, but missed our mark for changes between like compounds. They're mostly halides, carbonyls, cyclopentadienyls and β-diketonates, with no amide or alkoxide. Some vibrations, single points and gases' shapes were redone after its first scores.", "On 69 measured crystals the enthalpy's mean error was 13% in rev-vdW-DF2, 13% in r²SCAN-D4, 19% in r²SCAN+rVV10 and 11% in PBE0-D4, with biases of +8%, +3%, +17% and +3%. Part of that is the measurements', as two of one compound differ by 13% on average, in the 39 that have several. In rev-vdW-DF2 the change between 92 like pairs was off by 14 kJ/mol (81% of its mean size), with the right sign in 40 of the 53 changes of 10 kJ/mol or more.", "On 29, the kelvins at which a measured pressure is reached were off by 8%, 12%, 8% and 12%, in that order of methods, and the pressures by a mean 1.0, 1.6, 1.0 and 1.7 powers of ten. For the 16 metal-organics, hypothetical packings included, log10 of the calculated pressure over the measured one averaged +1.2, +1.9, +0.1 and +2.4, and 9 M(acac)3's entropies of sublimation were 12 to 20% too high, which r²SCAN+rVV10's high enthalpies offset.", "Hypothetical packings were off by 24% in 25 enthalpies and 15% in 6 temperatures, in rev-vdW-DF2. The worst temperature, ZrBr4's, was off by -44%.", "A second DFT program, our DFT code, repeated 44 early crystals' static energies on the same structures. It differed by a mean 1.5% in r²SCAN+rVV10, but was always lower in rev-vdW-DF2: by 4 to 7% for compounds with carbon, and by up to 18% for halides.", "In small crystals, 680 eV (six tested) or finer grids (five) moved the static energies by 0.6% at most. Another 3 Å on the least vacuum and the mesh's least repeat (eleven) moved them by up to 0.3%, or 2% in SbI3. A larger cell for the vibrations moved six crystals' entropies by up to 1.6%, and their lowest optical modes by up to 7%, but in 39 whose first cell had forces of over 0.04 eV/Å it moved the entropy by up to 6%, and in 17 of those a low mode by 10 to 58%. ", "For a random 30 early molecules of over 35 atoms, a longer search of the gas's shapes, from another seed, gained at most 0.6 kJ/mol (0.3% of the static energy). "], "spin": {"net_unpaired_electrons": "0", "about": "The lowest that was found in r²SCAN, for the molecule in its starting shape. It's held in both phases, with the crystal's molecules parallel.", "others_in_kJ_per_mol_above_it": {"2": 193}}, "sublimation": [{"change": "Zr(C14H24N)(C7H7), crystal → Zr(C14H24N)(C7H7), gas", "static_energy_kJ_per_mol": {"rev-vdW-DF2": 128.2, "r²SCAN-D4": 109.4, "r²SCAN+rVV10": 132.1, "PBE0-D4": 102.5, "range": "29.6 kJ/mol, 25% of their mean size"}, "enthalpy_at_298_K_kJ_per_mol_guessed_as_2RT_less": {"rev-vdW-DF2": 123.2, "r²SCAN-D4": 104.5, "r²SCAN+rVV10": 127.2, "PBE0-D4": 97.5, "range": "29.7 kJ/mol, 26% of their mean size"}}], "parts_of_the_first_static_energy_kJ_per_mol": {"parting_the_rigid_molecules_in_rev-vdW-DF2": 131.3, "their_relaxing_in_the_gas_in_rev-vdW-DF2": -3.1, "the_D4_term_of_r²SCAN-D4": 75.1, "the_D4_term_of_PBE0-D4": 118.4}, "in_rev-vdW-DF2": {"mean_bonds_Å": {"measured": {"Zr–N": 2.356, "Zr–C": 2.407}, "relaxed_crystal": {"Zr–N": 2.334, "Zr–C": 2.415}, "gas": {"Zr–N": 2.336, "Zr–C": 2.411}}, "crystal": {"density_g_per_cm3": 1.376, "short_contacts_between_molecules_Å": {"H···H": 2.24, "C···H": 2.82, "C···C": 3.5}, "space_group": "P2_12_12_1", "hall_symbol": "P 2ac 2ab", "cell_Å_and_degrees": [9.533, 13.813, 14.251, 90.0, 90.0, 90.0], "fractional_sites": "Zr 0.4409 0.5684 0.8472; N 0.3780 0.6474 0.7086; C 0.0594 0.7013 0.6681; C 0.0251 0.6385 0.8320; C 0.1929 0.7739 0.8023; C 0.5508 0.6088 0.5185; C 0.6593 0.6883 0.6588; C 0.7043 0.5134 0.6287; C 0.1383 0.4362 0.7518; C 0.4302 0.3830 0.6588; C 0.1328 0.6793 0.7622; C 0.5937 0.5940 0.6221; C 0.6588 0.5140 0.9020; C 0.5608 0.4357 0.9102; C 0.6435 0.6118 0.9337; C 0.4229 0.4368 0.9503; C 0.5260 0.6557 0.9793; C 0.3478 0.5160 0.9910; C 0.3941 0.6139 0.0044; C 0.2512 0.6094 0.7396; C 0.4596 0.5713 0.6758; C 0.2532 0.5069 0.7304; C 0.3866 0.4825 0.6892; H 0.0129 0.6355 0.6375; H 0.1359 0.7302 0.6173; H 0.9757 0.7554 0.6778; H 0.0761 0.6143 0.8975; H 0.9657 0.5774 0.8025; H 0.9492 0.6959 0.8499; H 0.2515 0.7608 0.8680; H 0.1073 0.8247 0.8186; H 0.2647 0.8081 0.7518; H 0.4727 0.6674 0.5123; H 0.5052 0.5419 0.4890; H 0.6434 0.6278 0.4760; H 0.6990 0.6785 0.7310; H 0.5824 0.7476 0.6597; H 0.7487 0.7086 0.6137; H 0.6720 0.4467 0.5927; H 0.7274 0.4958 0.7026; H 0.8021 0.5376 0.5947; H 0.0501 0.4455 0.7024; H 0.0972 0.4440 0.8236; H 0.1756 0.3612 0.7445; H 0.5284 0.3586 0.6915; H 0.4464 0.3810 0.5820; H 0.3495 0.3289 0.6758; H 0.7554 0.4979 0.8638; H 0.5907 0.3682 0.8753; H 0.7290 0.6608 0.9149; H 0.3624 0.3702 0.9417; H 0.5336 0.7339 0.9894; H 0.2394 0.5007 0.0110; H 0.3156 0.6642 0.0319"}, "gas": {"Zr(C14H24N)(C7H7)": {"search": "The learned potential OrbMol-v2 relaxed 24 shaken starts, with any groups turned, and no other isomer tried. DFT relaxed the shape that it has in the crystal's start, and the potential's lowest. They ended within 0.3 kJ/mol. One ring was then turned halfway to its next atom and it was relaxed again, which gained under 0.3 kJ/mol, if anything.", "ligand_atoms_at_bonding_distance": "Zr has 11 C and 1 N", "dipole_D": 2.91, "structure_Å": "Zr -0.639 -0.350 0.439; N 1.594 -0.019 -0.161; C 3.164 2.585 0.798; C 1.009 3.049 1.999; C 2.236 0.919 2.428; C 2.750 -1.250 -2.865; C 1.846 -2.698 -1.027; C 0.440 -2.219 -3.033; C -0.432 3.065 -0.869; C -0.677 0.790 -3.042; C 1.868 1.953 1.350; C 1.481 -1.627 -2.070; C -2.044 -2.232 0.228; C -2.675 -1.111 -0.407; C -1.463 -2.296 1.531; C -2.886 0.206 0.111; C -1.351 -1.265 2.516; C -2.475 0.748 1.369; C -1.793 0.091 2.447; C 1.180 1.261 0.180; C 1.005 -0.361 -1.369; C 0.256 1.732 -0.794; C 0.144 0.692 -1.788; H 2.939 3.331 0.019; H 3.812 1.812 0.357; H 3.721 3.089 1.605; H 0.027 2.657 2.309; H 0.850 3.905 1.329; H 1.522 3.427 2.897; H 1.330 0.460 2.859; H 2.788 1.414 3.243; H 2.860 0.116 2.013; H 3.524 -0.854 -2.189; H 2.527 -0.480 -3.622; H 3.157 -2.134 -3.383; H 0.955 -3.006 -0.452; H 2.596 -2.324 -0.318; H 2.247 -3.589 -1.536; H 0.258 -1.569 -3.900; H -0.519 -2.400 -2.521; H 0.808 -3.183 -3.417; H 0.279 3.861 -1.151; H -0.889 3.353 0.086; H -1.229 3.059 -1.626; H -1.264 -0.118 -3.229; H -0.034 0.959 -3.923; H -1.383 1.631 -2.990; H -1.937 -3.128 -0.386; H -2.970 -1.262 -1.447; H -0.940 -3.226 1.766; H -3.300 0.927 -0.597; H -0.756 -1.521 3.395; H -2.637 1.821 1.497; H -1.521 0.724 3.294"}}}, "run_times": ["r²SCAN single point on a molecule, to choose its spin, in VASP, 2 runs (54 atoms): 92 to 220 s each on 16 vCPUs (AMD EPYC, Intel Xeon).", "rev-vdW-DF2 relaxation of a crystal and its cell in VASP (216 atoms): 1,731 s on 32 vCPUs (AMD EPYC).", "single points on a crystal, up to r²SCAN+rVV10, in VASP (216 atoms): 525 s on 32 vCPUs (AMD EPYC).", "single points on a crystal, up to PBE0, in VASP (216 atoms): 2,292 s on 32 vCPUs (AMD EPYC).", "rev-vdW-DF2 single point on a molecule in its crystal's shape, in VASP (54 atoms): 117 s on 16 vCPUs (Intel Xeon).", "a search of a molecule's shapes, with the learned potential OrbMol-v2 (54 atoms): 202 s on 8 vCPUs (AMD EPYC).", "rev-vdW-DF2 relaxation of a molecule in VASP, 3 runs (54 atoms): 623 to 3,650 s each on 16 vCPUs (AMD EPYC, Intel Xeon).", "single points on a molecule, up to r²SCAN+rVV10, in VASP (54 atoms): 566 s on 16 vCPUs (AMD EPYC).", "single points on a molecule, up to PBE0, in VASP (54 atoms): 537 s on 16 vCPUs (AMD EPYC)."]}